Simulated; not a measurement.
{"formula": "PdAuGa4", "space_group": "I4_1/amd", "property": "relaxed structure and formation energy", "method": {"name": "r²SCAN", "program": "our DFT code", "known_error": "On alloys and other crystals with few anions or none in our tests, it missed measured formation enthalpies by 0.05 eV per atom and volumes by 1.5% on average. Its competing phases and elements may have used any of our builds. Put on one zero, their energies agreed within 0.13 meV per atom in nine of ten, but about one magnetic run in fifty ended in another state."}, "notes": ["A learned potential took the relaxation's first steps, and DFT finished it. No distortion of lower symmetry was looked for, except any that an order of spins or orbitals brings, so the crystal may be unstable against one.", "The values with spin–orbit coupling rest on a further run, with no atom moved. All the others leave it out. In our tests on six compounds, our DFT code and VASP differed by 0.01 eV per atom on average in the coupling's effect on the formation energy.", "The hull is built from a list of measured and predicted phases of these elements, in the same method. Most of those were relaxed by a learned potential and then loosely by DFT, which in a few left the potential's cell as it was.", "In our tests the cohesive energies of 22 transition metals missed by 0.4 eV per atom on average, and a compound carries its elements' errors in proportion.", "The states at the Fermi level are averaged over about 0.1 eV.", "The formation energy is relative to fcc Pd (ferromagnetic in r²SCAN, unlike the real metal; the moments lower that metal by about 10 meV per Pd atom), fcc Au and α-Ga."], "structure": {"origin_choice": 2, "cell": {"a": 6.026, "c": 11.955}, "sites": [["Pd", "4a", 0, 0.75, 0.125], ["Au", "4b", 0, 0.25, 0.375], ["Ga", "16f", 0.2387, 0, 0]], "relaxed_in": "r²SCAN", "before_relaxation": {"source": "a calculated one from the Alexandria database", "space_group": "Imma", "cell": {"a": 6.036, "b": 6.242, "c": 12.118}, "sites": [["Pd", "4e", 0, 0.25, 0.1242], ["Au", "4e", 0, 0.25, 0.6259], ["Ga", "8f", 0.2395, 0, 0], ["Ga", "8g", 0.25, 0.0132, 0.25]]}}, "values": {"formation_energy_eV_per_atom": -0.339, "energy_above_hull_meV_per_atom": 3, "cohesive_energy_eV_per_atom": 3.49, "band_gap_eV": 0.0, "states_at_fermi_level_per_eV_per_atom": 0.35, "unenhanced_sommerfeld_coefficient_mJ_per_K2_per_mol_of_atoms": 0.83, "density_g_per_cm3": 8.91, "volume_Å3_per_atom": 18.09, "magnetic_order": "none", "formation_energy_with_spin_orbit_eV_per_atom": -0.351, "band_gap_with_spin_orbit_eV": 0.0, "states_at_fermi_level_with_spin_orbit_per_eV_per_atom": 0.35, "dimensions_of_bonding": 3, "is_polar": false, "nearest_neighbours_Å": {"Pd–Ga": 2.56, "Au–Ga": 2.64}, "neighbours": {"Pd": "8 Ga at 2.56 Å [cube]", "Au": "8 Ga at 2.64 Å [cube]", "Ga": "2 Pd at 2.56 Å, 2 Au at 2.64 Å and 6 Ga at 2.88 to 3.15 Å"}, "lowest_mixture_of_other_formulas": [{"formula": "PdAu2Ga6", "space_group": "Immm", "share_of_atoms": 0.75, "formation_energy_eV_per_atom": -0.303, "structure_is_by_analogy": true}, {"formula": "Pd3Ga7", "space_group": "Im-3m", "share_of_atoms": 0.167, "formation_energy_eV_per_atom": -0.418, "structure_is_from": "the Materials Project"}, {"formula": "Pd2Ga3", "space_group": "P-3m1", "share_of_atoms": 0.083, "formation_energy_eV_per_atom": -0.538, "structure_is_by_analogy": true}], "energy_above_that_mixture_meV_per_atom": 3}, "notes_on_the_results": {"notes": ["The crystal's relaxation began in space group Imma with 12 atoms in the primitive cell, and ended within 0.03 Å of the higher symmetry of space group I4_1/amd.", "No other structure of this formula was found to lie lower.", "No lower state came from starting with parallel spins."]}, "run_times": {"relaxation_and_ground_state": ["The learned potential PET-MAD, first guess at the structure, which DFT may not use (12 atoms): 13 s on 4 vCPUs (AMD EPYC).", "Our DFT code, r²SCAN single point, 5 runs (12 atoms): from 9 s (147 k-points, light settings) to 22 s (432 k-points) on 4 vCPUs, summing to 74 s.", "Our DFT code, r²SCAN relaxation (12 atoms, 200 k-points, 7 steps): 16 s on 16 vCPUs (AMD EPYC).", "Our DFT code, r²SCAN single point with band energies (12 atoms, 200 k-points, bands at 112 k-points): 13 s on 16 vCPUs (AMD EPYC).", "Our DFT code, r²SCAN single point with density of states (12 atoms, 5×5×5 k-mesh, 10×10×10 k-mesh for the density of states): 9 s on 16 vCPUs (AMD EPYC).", "Our DFT code, r²SCAN+SOC single point with density of states (12 atoms, 5×5×5 k-mesh, 10×10×10 k-mesh for the density of states): 27 s on 16 vCPUs (AMD EPYC).", "Together these used 23 vCPU-minutes."]}}